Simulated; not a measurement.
{"fragment": "SiO", "formula": "SiO", "face": "TaSi₂(10-12)", "about": "Part of a survey of atoms and small clusters of C, B, Si and P, some with N or O, which a precursor or co-reactant might leave in the thermal atomic layer deposition of TaSi2 on itself. The slab was cut from the crystal at rev-vdW-DF2's lattice (a = 4.800, c = 6.586 Å), and is 7.6 Å thick, with its lowest 52% of atoms held and Si outermost. In rev-vdW-DF2 it had the lowest surface energy of 24 endings of 6 low-index faces that aren't polar, each in its smallest cell, at chemical potentials midway between those of the film's equilibria with its two neighbouring solids. In rev-vdW-DF2's tests of this slab with Cl, CO and an adatom, a finer k-mesh than the energies' moved an energy of adsorption by up to 0.009 eV (0.6%), a wider cell (where the site was the same) by 0.01 eV (0.7%), and more held layers by 0.06 eV (3.8%), where the percentages are of those energies' mean size.", "method": "Plane-wave PAW DFT. rev-vdW-DF2 made the structures and vibrations, from starts that learned potentials proposed, and r²SCAN+rVV10, optB88-vdW and RPBE are single points on those structures. optB88-vdW is close kin to rev-vdW-DF2, so their agreement shows little, and RPBE has no dispersion, so it binds large fragments too weakly. A star marks what is adsorbed. Each fragment is alone in its cell on a clean face, where a film that grows is crowded and rough. Energies are electronic, with no zero-point energy unless they say so. The slab is Ta27Si60, with its lowest 45 atoms held, in a cell of 1.53 nm² by 22.5 Å, with a dipole correction. Its k-mesh is 2×2 shifted for structures and 3×3 shifted for energies, which are extrapolated from a Gaussian smearing of 0.2 eV. Each energy had a search for lower electronic states. rev-vdW-DF2's also tested for a magnet, and the other methods have spin only where it found one. Free molecules and solids were relaxed in rev-vdW-DF2 too, in cells and meshes of their own, and each method has one cutoff for them and the slab. Atoms count as bonded within 1.22 times the sum of their covalent radii plus 0.1 Å, and hollows of different stacking aren't told apart. Wavenumbers are with the slab held still, so by the reduced mass the stretch of a bond to one of its atoms is too low, by up to about half where that atom is much the lighter.", "search": "The learned potential PET-MAD relaxed 40 starts, which were made by docking it at random sites. It then tried 16 changes to the lowest. Another learned potential relaxed 48 more starts. DFT relaxed 5 of the proposed structures.", "known_errors": ["Against 9 binding energies of H, O and small molecules on Ru, Rh and Ir, derived from measurements, the mean absolute error was 0.33 eV (29% of the mean size) in rev-vdW-DF2, 0.49 (43%) in r²SCAN+rVV10, 0.33 (29%) in optB88-vdW and 0.29 (25%) in RPBE. In rev-vdW-DF2, all of them were too strong. RPBE's error is mostly that of NH₃ and two alkanes, which it binds too weakly or not at all. In rev-vdW-DF2, 7 differences between them of over 0.2 eV (0.61 on average) were 25% off, and 100% had the right sign. So rev-vdW-DF2 missed our pass mark (0.2 eV and 25%, with differences under 50% off and 85% right in sign). Trends between faces are barely tested. No measured case had a halogen, a precursor or a large ligand, or was on Mo or a compound.", "No measured case had B, Si, P, a bare cluster or a C–C scission, and the error in an energy of formation grows with each atom.", "A random 75 early fragments were searched again, about three times as hard and from another seed. In rev-vdW-DF2 that found a state over 0.1 eV lower (3% of a mean formation energy) in 6 of them, by at most 0.8 eV. The larger ones among them had had about 50 to 65 starts on PET-MAD, where later ones have 112."], "first_starts_that_became_something_else_on_PET-MAD": {"O* + Si*": 1}, "adsorption_energy_eV": {"reaction": "SiO(g) → SiO*", "rev-vdW-DF2": -2.68, "r²SCAN+rVV10": -2.99, "optB88-vdW": -2.58, "RPBE": -2.04, "range": "0.95 eV, 37% of their mean size (0.41 eV without RPBE)", "signs": "agree"}, "formation_energy_eV": {"reaction": "H2O(g) + SiH4(g) → SiO* + 3 H2(g)", "rev-vdW-DF2": -1.38, "r²SCAN+rVV10": -1.23, "optB88-vdW": -1.35, "RPBE": -0.69, "range": "0.69 eV, 59% of their mean size (0.15 eV without RPBE)", "signs": "agree"}, "desorption": {"about": "Whole, by detailed balance with an ideal gas, assuming that every collision sticks with no barrier, on 15 sites a nm². It may react sooner. The adsorbate's atoms vibrate harmonically on a rigid slab, with imaginary modes and those under 50 cm⁻¹ raised to that, which understates the entropy of what is loosely bound.", "°C": [200, 300, 400], "rev-vdW-DF2_zero_point_change_on_adsorbing_eV": 0.04, "free_energy_of_adsorption_at_10_Pa_eV": {"rev-vdW-DF2": [-1.45, -1.2, -0.95], "r²SCAN+rVV10": [-1.75, -1.5, -1.25], "optB88-vdW": [-1.34, -1.09, -0.84], "RPBE": [-0.81, -0.56, -0.31]}, "log10_rate_constant_per_s": {"rev-vdW-DF2": [-11.3, -6.5, -3.1], "r²SCAN+rVV10": [-14.6, -9.2, -5.4], "optB88-vdW": [-10.2, -5.6, -2.3], "RPBE": [-4.5, -0.9, 1.7], "range": [10.1, 8.3, 7.1], "range_without_RPBE": [4.4, 3.6, 3.1]}}, "in_rev-vdW-DF2": {"bonded": "O to 1 Si and 1 Ta; Si to 1 Si and 2 Ta", "bonds_to_the_slab_Å": {"O1–Si(s)": [1.75], "O1–Ta(s)": [2.2], "Si2–Si(s)": [2.56], "Si2–Ta(s)": [2.76, 2.82]}, "own_bonds_Å": {"O1–Si2": 1.8}, "bader_charge_e": -1.02, "bader_charges_e": {"O1": -1.56, "Si2": 0.54}, "work_function_eV": {"clean": 4.94, "with_it": 4.91}, "d_band_centre_of_the_bonded_atoms_when_clean_eV": 0.62, "largest_move_of_a_slab_atom_Å": 0.11, "wavenumbers_cm-1": "147 183 243 325 441 529", "poses_and_their_eV_above_it_on_the_structures_mesh": [["O to 1 Si and 1 Ta; Si to 1 Si and 2 Ta", 0.0], ["O to 2 Ta; Si to 2 Si and 2 Ta", 0.09], ["O to 1 Si and 1 Ta; Si to 3 Si and 1 Ta", 0.28], ["O to 1 Si; Si to 3 Si and 1 Ta", 0.41], ["O to 1 Si; Si to 1 Si and 2 Ta", 0.51]], "structure_Å": "O1 0.00 0.00 0.97; Si2 0.11 1.79 1.20; Ta(s) 1.32 0.19 -0.78; Si(s) -1.05 -0.98 -0.03; Ta(s) -0.08 3.08 -1.24; Si(s) 2.29 2.56 0.09"}, "run_times": ["a search for a fragment's poses with the learned potential PET-MAD (89 atoms): 107 s on 16 vCPUs (AMD EPYC).", "relaxations with a learned potential, and not DFT (89 atoms): 5 s on one shared H100.", "rev-vdW-DF2 relaxation of a slab, 6 runs (87 to 89 atoms): 36 to 263 s each on 16 vCPUs (AMD EPYC, Intel Xeon).", "rev-vdW-DF2 single point on a slab, with a search for lower electronic states, 4 runs (87 to 89 atoms): 24 to 279 s each on 16 vCPUs (AMD EPYC).", "r²SCAN+rVV10 single point on a slab, with a search for lower electronic states, 2 runs (87 to 89 atoms): 109 to 235 s each on 16 vCPUs (AMD EPYC, Intel Xeon).", "optB88-vdW single point on a slab, with a search for lower electronic states, 2 runs (87 to 89 atoms): 45 to 108 s each on 16 vCPUs (AMD EPYC, Intel Xeon).", "RPBE single point on a slab, with a search for lower electronic states, 2 runs (87 to 89 atoms): 39 to 156 s each on 16 vCPUs (AMD EPYC, Intel Xeon).", "rev-vdW-DF2 force constants of an adsorbate by finite differences in the DFT code (89 atoms): 224 s on 16 vCPUs (AMD EPYC)."]}